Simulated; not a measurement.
{"formula": "Cu5Au2Zn4", "space_group": "C2/m", "property": "orbital make-up of the electronic states", "method": {"name": "r²SCAN, with Löwdin's projections of the states", "program": "our DFT code", "known_error": "In our tests on 61 crystals, our DFT code and VASP agreed within 0.05 eV on a centre and 1 point on a share nine times in ten, but another choice of orbitals often changes a share by 10 to 60% of itself, and typically moves a centre by 0.1 eV, or by 0.3 for an early metal's d and 0.7 for a metal's p."}, "notes": ["Our DFT code projects the states on free atoms' orbitals, made orthogonal by Löwdin's method, and our own script averages over energy, so counts and shares are approximate.", "A shell's centre is the mean energy of the middle 80% of its filled states, over all its element's atoms, and its marks are the means around their 10% and 90% points. Its count includes its share of the bonds, so a formally empty shell has one too.", "In our tests against measurement (in arXiv:1505.05245 and arXiv:2007.11150), r²SCAN put the d states of Zn and Cd 1.6 to 3.2 eV too high.", "Energies are from the Fermi level, and states are counted down to −12 eV, or −17 for Zn 3d. A shell may have gaps between its marks, so its centre is a mean and needn't be a level. Weight in a distant band can pull a mark far out, and the centre too.", "Densities of states are of both spins, and are converged to about 5%, except beside narrow peaks and in dips. Those at the Fermi level are averaged over about 0.1 eV, so beside a steep edge they take in its tail.", "These states are calculated without spin–orbit coupling, which would split Au 5d."], "caution": "Some of these results are doubtful; see the notes after them.", "structure": {"cell": {"a": 13.775, "b": 3.729, "c": 5.916, "beta": 104.32}, "sites": [["Cu", "2a", 0, 0, 0], ["Cu", "4i", 0.2702, 0, 0.3523], ["Cu", "4i", 0.3594, 0, 0.8292], ["Au", "4i", 0.0971, 0, 0.4539], ["Zn", "4i", 0.1819, 0, 0.9152], ["Zn", "4i", 0.4571, 0, 0.2584]], "relaxed_in": "r²SCAN", "starting_structure": "a calculated one from the Alexandria database"}, "values": {"filled_shells": {"Cu 3d": {"electrons_per_atom": 9.8, "centre_eV": -3.08, "lower_mark_eV": -4.6, "upper_mark_eV": -2.2}, "Au 5d": {"electrons_per_atom": 9.8, "centre_eV": -5.28, "lower_mark_eV": -7.0, "upper_mark_eV": -2.9}, "Zn 3d": {"electrons_per_atom": 10.0, "centre_eV": -7.82, "lower_mark_eV": -8.3, "upper_mark_eV": -7.0}}, "states_at_the_fermi_level_per_eV_per_atom": 0.27, "mean_states_per_eV_per_atom_in_ranges_from_the_fermi_level": {"−1.5 to 0 eV": 0.31, "−0.3 to 0 eV": 0.28, "0 to 0.3 eV": 0.26, "0 to 1.5 eV": 0.24}, "shares_at_the_fermi_level_percent": {"Cu 3d": 15, "Au 5d": 4, "Zn 3d": 1, "the rest": 80}, "states_at_the_fermi_level_per_eV_per_atom_of_its_element": {"Cu 3d": 0.089, "Au 5d": 0.066, "Zn 3d": 0.007}}, "ground_state": {"method": "r²SCAN", "program": "our DFT code", "energy_above_hull_meV_per_atom": 27, "magnetic_order": "none"}, "notes_on_the_results": {"notes": ["Within 1.5 eV of the Fermi level the density of states, per eV and atom and averaged over about 0.1 eV, is highest (0.40) at the lower end of that range. Within 1.5 eV of the Fermi level it is lowest (0.22) at the upper end of that range.", "The rest of the states lies in shells that aren't named, such as most elements' outer s, or in no orbital, as between the atoms. At the Fermi level it is so large that the named shells are a poor description. Most metals' empty p shells aren't projected on, so their neighbours' counts and shares take in part of that weight."]}, "run_times": {"this_property": ["Our DFT code, r²SCAN single point with density of states (11 atoms, 600 k-points, 3,888-point k-mesh for the density of states): 81 s on 16 vCPUs (AMD EPYC)."]}}